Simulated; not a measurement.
{"material": "amorphous SiO₂/largely crystalline HfO₂ with an oxide layer of 75% Ta and 25% Ba", "family": "dipole layers between amorphous silica and largely crystalline hafnia", "design": {"dopant": "Ta", "codopant": "Ba", "share": 25}, "added_cations_1e14_per_cm2": {"Ba": 1.81, "Ta": 5.44}, "method": "Learned potentials made this structure. NEP89 quenched the two films, and PET-MAD relaxed them, and then, with every mass set to 25 u, melted the middle of the stack at 5000 K, held it at 3200 K for 4.5 ps, cooled it to 1400 K in 9 ps and then to 100 K, and relaxed it. r²SCAN at 500 eV (PAW, Γ point, dipole correction) then relaxed it for up to 12 steps, towards 0.12 eV/Å. Atoms tagged 0 stayed where the potentials put them, and those tagged 2 moved as one body. The undoped stacks' and crystalline oxides' values were calculated beforehand in the DFT code, with the same PAW files. A threshold shift is the vacuum step of a blank, which is the same stack with a layer of HfO₂, less this stack's.", "check_against_measurements": "This method missed its check: for six elements, differences between mean shifts were 0.32 V off, where 0.25 was allowed and predicting no change gives 0.44. That supports a large change's direction, and not its size. The other quantities are unchecked. No measured shift was compared for Ba.", "limits": "There is no silicon channel, gate metal or fixed charge, and the layer was put at the interface by hand. The potentials have no explicit long-range electrostatics. PET-MAD's energies favour large dipoles more than r²SCAN's do, so it probably exaggerates differences between layers. The slab's free faces can set its gap. The melt's height is fixed by an assumed volume for each oxide, which the added thickness mostly repeats.", "note": "This is one small glass. Its step scatters from glass to glass by 0.6 to 1.2 V, depending on the layer, so only the mean of many is a prediction. A state's shares are as the DFT code divides it among the atoms, and another division would give other shares.", "zero_of_the_shifts": "The blank only adds HfO₂ to HfO₂, which should shift nothing, yet its vacuum step lies 0.26 ± 0.05 V from that of the stack with no layer, for an unknown cause. So the zero of these shifts is unsure by about that much, and those from the blank were mostly more negative than the measured ones.", "threshold_shift_of_all_cells_V": {"mean": -0.51, "standard_error": 0.082, "cells": 127, "mean_from_the_stack_with_no_layer": -0.246}, "r2SCAN": {"vacuum_step_hafnia_less_silica_eV": -0.139, "slab_gap_eV": 4.015, "highest_filled_state_shares": {"O": 0.94, "Si": 0.0, "Hf": 0.05, "Ba": 0.0, "Ta": 0.01}, "lowest_empty_state_shares": {"O": 0.63, "Si": 0.24, "Hf": 0.02, "Ba": 0.01, "Ta": 0.1}, "threshold_shift_V": -1.501, "largest_force_left_eV_per_angstrom": 0.103, "dopants": {"Ba": {"effective_coordination_number": 5.26, "oxygen_bond_angstrom": 2.69, "share_of_its_oxygens_on_Si": 0.36, "share_of_its_oxygens_on_Hf": 0.64}, "Ta": {"effective_coordination_number": 4.6, "oxygen_bond_angstrom": 1.918, "share_of_its_oxygens_on_Si": 0.15, "share_of_its_oxygens_on_Hf": 0.7}}, "Si_O_Si_bridges": 45, "oxygens_on_one_Si": 6, "O_O_bonds": 0}, "HSE06_on_that_structure": {"vacuum_step_hafnia_less_silica_eV": -0.167, "slab_gap_eV": 4.979}, "structure_from_the_learned_potentials": {"cell_angstrom": [10.5, 10.5, 30.0], "elements": "O O Si O Si O Si O O O O Si O Si O O Si O O O O O O Si O O O O Si O O O Si Si Si O O Si O O Si O Si O O Si Si O O Si O Si Si O Si Si O O O O O O O O O O O Si O O Si Si O O Hf Hf O O O Hf Hf O O O O Hf Hf O Hf O Hf Hf O O O O O O O Hf Hf O O O O O O O O O Hf Hf O O O Hf Hf O O Hf O Hf O O O O Hf O Hf Hf O Hf Hf O O O O O Hf O Hf O O O O O O Ba Ta Ta O O Ta O O Ta O O O Ta O Ba O O O O O O Ta", "tags": "0000110011101101010100000011000010000101101100111010111101000110010010101112212211121221222121112122111121111221121212222122211122211222121212211111111111111111111111111", "positions_angstrom": [[2.664, 7.051, 7.681], [5.564, 3.476, 8.153], [6.219, 0.589, 7.183], [2.446, 10.055, 9.093], [4.405, 4.072, 11.866], [8.336, 9.765, 10.098], [6.163, 3.412, 6.652], [1.375, 8.033, 5.649], [8.889, 0.058, 12.504], [7.255, 6.548, 10.448], [9.052, 1.852, 15.639], [8.824, 4.387, 7.47], [5.564, 5.169, 11.996], [5.497, 2.425, 14.251], [7.292, 1.156, 8.295], [0.51, 5.622, 11.502], [5.41, 6.345, 6.159], [4.207, 7.45, 9.846], [6.736, 7.254, 5.85], [0.3, 10.16, 10.475], [0.376, 8.959, 7.9], [8.032, 5.595, 8.15], [9.531, 3.603, 8.711], [0.558, 3.048, 8.733], [3.46, 4.846, 8.731], [6.916, 9.828, 6.448], [4.48, 2.988, 13.059], [7.301, 1.469, 10.986], [0.179, 8.973, 6.302], [4.008, 6.889, 5.465], [3.392, 2.081, 8.753], [5.607, 4.732, 5.835], [1.336, 4.214, 11.603], [7.649, 8.38, 6.64], [3.836, 6.4, 8.608], [9.908, 4.815, 6.33], [5.872, 1.86, 6.186], [9.45, 9.657, 11.273], [5.21, 6.528, 7.757], [1.392, 7.858, 10.17], [7.968, 1.456, 12.501], [7.77, 8.082, 8.251], [4.845, 8.64, 10.79], [9.7, 6.802, 9.582], [9.162, 8.438, 6.003], [3.307, 0.58, 8.13], [8.167, 6.81, 9.147], [6.711, 1.582, 13.522], [1.027, 3.304, 12.882], [0.934, 4.253, 6.224], [2.914, 4.649, 11.693], [4.21, 3.451, 9.017], [7.137, 0.329, 9.829], [5.802, 9.825, 10.156], [1.091, 9.235, 9.341], [6.585, 6.397, 11.89], [0.987, 2.714, 5.603], [4.702, 3.237, 10.529], [1.383, 4.032, 7.754], [1.86, 5.415, 5.591], [4.829, 0.07, 7.879], [1.12, 3.246, 10.256], [9.005, 2.596, 12.938], [2.594, 0.757, 6.676], [7.766, 3.491, 6.671], [5.809, 3.628, 15.233], [0.278, 0.039, 5.795], [2.464, 6.873, 6.061], [5.652, 7.753, 11.992], [0.528, 1.597, 7.984], [0.151, 7.05, 10.856], [1.073, 1.298, 6.454], [6.542, 8.499, 17.84], [7.266, 9.395, 20.195], [8.84, 5.069, 20.41], [2.409, 8.737, 24.115], [0.938, 8.74, 22.721], [5.332, 4.756, 18.236], [8.909, 8.748, 22.514], [2.411, 1.736, 24.114], [9.09, 8.984, 20.374], [10.192, 0.061, 20.849], [2.248, 3.231, 20.439], [1.263, 10.489, 24.535], [7.804, 3.362, 17.711], [2.41, 5.234, 24.112], [10.326, 3.487, 22.999], [9.919, 1.062, 18.302], [7.663, 5.239, 24.099], [3.708, 6.986, 24.484], [5.073, 6.988, 23.009], [3.679, 1.811, 20.439], [3.706, 10.487, 24.49], [4.669, 0.009, 20.857], [6.869, 0.46, 16.826], [6.346, 8.826, 14.675], [8.91, 1.738, 22.517], [7.58, 6.312, 19.119], [0.941, 5.236, 22.716], [5.07, 10.488, 23.011], [3.386, 5.131, 20.443], [1.766, 8.673, 18.9], [2.159, 0.555, 19.956], [10.012, 7.013, 20.836], [3.655, 8.742, 22.528], [4.46, 6.873, 17.271], [7.39, 3.854, 20.61], [4.857, 1.767, 18.856], [0.236, 4.034, 15.573], [6.185, 8.739, 22.715], [5.074, 3.487, 23.008], [0.919, 6.923, 19.185], [10.124, 3.475, 20.826], [6.187, 1.736, 22.722], [1.111, 2.961, 18.069], [10.328, 6.988, 22.997], [3.036, 9.002, 20.421], [8.96, 6.991, 24.467], [6.517, 10.486, 24.533], [7.662, 8.739, 24.1], [8.913, 5.24, 22.514], [5.283, 10.139, 15.868], [1.263, 3.488, 24.535], [8.958, 10.491, 24.477], [3.659, 1.735, 22.528], [4.798, 3.548, 20.837], [0.565, 1.968, 19.844], [4.261, 10.135, 17.471], [7.664, 1.737, 24.104], [10.325, 10.491, 23.002], [3.707, 3.483, 24.484], [5.9, 10.246, 18.948], [6.301, 3.202, 19.167], [6.187, 5.239, 22.714], [6.518, 3.491, 24.53], [1.265, 6.985, 24.53], [9.623, 8.152, 18.546], [8.958, 3.489, 24.47], [8.882, 6.649, 17.486], [3.659, 5.234, 22.528], [4.873, 5.157, 16.263], [0.941, 1.739, 22.719], [6.519, 6.99, 24.528], [4.644, 8.502, 19.465], [9.913, 5.265, 18.697], [7.58, 6.43, 13.151], [8.84, 7.606, 15.616], [1.687, 10.254, 16.92], [7.206, 7.191, 14.888], [10.327, 2.601, 14.422], [0.578, 6.436, 17.044], [5.1, 6.523, 14.582], [4.064, 7.906, 13.6], [2.962, 4.522, 16.263], [9.806, 8.137, 11.775], [5.678, 6.995, 18.684], [2.231, 5.388, 18.767], [3.59, 9.264, 14.797], [0.999, 1.212, 14.637], [1.308, 4.587, 17.134], [5.019, 6.319, 20.461], [2.701, 0.881, 12.818], [2.591, 7.057, 13.305], [2.366, 7.001, 20.734], [6.998, 6.05, 16.41], [3.819, 9.227, 11.898], [4.592, 1.252, 14.899], [7.306, 1.325, 19.143], [8.32, 1.609, 17.44]]}, "structure_after_r2SCAN": {"cell_angstrom": [10.5, 10.5, 30.0], "elements": "O O Si O Si O Si O O O O Si O Si O O Si O O O O O O Si O O O O Si O O O Si Si Si O O Si O O Si O Si O O Si Si O O Si O Si Si O Si Si O O O O O O O O O O O Si O O Si Si O O Hf Hf O O O Hf Hf O O O O Hf Hf O Hf O Hf Hf O O O O O O O Hf Hf O O O O O O O O O Hf Hf O O O Hf Hf O O Hf O Hf O O O O Hf O Hf Hf O Hf Hf O O O O O Hf O Hf O O O O O O Ba Ta Ta O O Ta O O Ta O O O Ta O Ba O O O O O O Ta", "tags": "0000110011101101010100000011000010000101101100111010111101000110010010101112212211121221222121112122111121111221121212222122211122211222121212211111111111111111111111111", "positions_angstrom": [[2.664, 7.051, 7.681], [5.564, 3.476, 8.153], [6.219, 0.589, 7.183], [2.446, 10.055, 9.093], [4.383, 4.102, 11.836], [8.317, 9.783, 10.108], [6.163, 3.412, 6.652], [1.375, 8.033, 5.649], [8.877, 0.167, 12.478], [7.18, 6.556, 10.378], [8.913, 2.092, 15.474], [8.824, 4.387, 7.47], [5.558, 5.175, 11.932], [5.462, 2.49, 14.235], [7.292, 1.156, 8.295], [0.5, 5.669, 11.48], [5.41, 6.345, 6.159], [4.176, 7.485, 9.809], [6.736, 7.254, 5.85], [0.274, 10.214, 10.443], [0.376, 8.959, 7.9], [8.032, 5.595, 8.15], [9.531, 3.603, 8.711], [0.558, 3.048, 8.733], [3.46, 4.846, 8.731], [6.916, 9.828, 6.448], [4.418, 3.057, 13.052], [7.274, 1.518, 10.938], [0.179, 8.973, 6.302], [4.008, 6.889, 5.465], [3.392, 2.081, 8.753], [5.607, 4.732, 5.835], [1.35, 4.284, 11.558], [7.649, 8.38, 6.64], [3.836, 6.4, 8.608], [9.908, 4.815, 6.33], [5.872, 1.86, 6.186], [9.438, 9.727, 11.278], [5.21, 6.528, 7.757], [1.372, 7.899, 10.176], [7.95, 1.57, 12.443], [7.77, 8.082, 8.251], [4.822, 8.683, 10.743], [9.671, 6.844, 9.62], [9.162, 8.438, 6.003], [3.307, 0.58, 8.13], [8.158, 6.813, 9.145], [6.713, 1.757, 13.463], [1.06, 3.391, 12.837], [0.934, 4.253, 6.224], [2.921, 4.732, 11.608], [4.21, 3.451, 9.017], [7.128, 0.349, 9.824], [5.796, 9.851, 10.115], [1.074, 9.267, 9.346], [6.535, 6.426, 11.827], [0.987, 2.714, 5.603], [4.684, 3.225, 10.526], [1.383, 4.032, 7.754], [1.86, 5.415, 5.591], [4.829, 0.07, 7.879], [1.131, 3.278, 10.237], [9.004, 2.735, 12.76], [2.594, 0.757, 6.676], [7.766, 3.491, 6.671], [5.721, 3.734, 15.192], [0.278, 0.039, 5.795], [2.464, 6.873, 6.061], [5.602, 7.777, 11.918], [0.528, 1.597, 7.984], [0.136, 7.111, 10.885], [1.073, 1.298, 6.454], [6.278, 8.881, 17.44], [7.199, 9.646, 19.853], [8.76, 5.433, 20.183], [2.309, 9.1, 23.881], [0.839, 9.103, 22.488], [5.294, 5.067, 18.006], [8.809, 9.111, 22.28], [2.311, 2.098, 23.88], [9.018, 9.304, 20.13], [10.099, 0.399, 20.616], [2.138, 3.578, 20.246], [1.163, 10.851, 24.302], [7.73, 3.673, 17.536], [2.31, 5.596, 23.878], [10.227, 3.849, 22.765], [9.789, 1.383, 18.147], [7.564, 5.601, 23.865], [3.608, 7.348, 24.251], [4.973, 7.35, 22.775], [3.564, 2.16, 20.214], [3.607, 10.849, 24.256], [4.584, 0.361, 20.62], [6.712, 0.78, 16.694], [6.221, 8.976, 14.424], [8.81, 2.1, 22.283], [7.507, 6.714, 18.856], [0.842, 5.598, 22.482], [4.971, 10.85, 22.778], [3.26, 5.451, 20.24], [1.721, 8.994, 18.653], [2.055, 0.897, 19.73], [9.941, 7.358, 20.591], [3.556, 9.104, 22.295], [4.358, 7.127, 17.024], [7.289, 4.266, 20.408], [4.752, 2.133, 18.64], [0.108, 4.303, 15.395], [6.085, 9.101, 22.482], [4.974, 3.849, 22.775], [0.863, 7.267, 18.934], [10.017, 3.843, 20.597], [6.087, 2.098, 22.488], [1.005, 3.25, 17.887], [10.228, 7.35, 22.764], [2.981, 9.327, 20.171], [8.86, 7.353, 24.233], [6.417, 10.848, 24.3], [7.562, 9.101, 23.867], [8.813, 5.602, 22.28], [5.21, 10.117, 15.887], [1.163, 3.85, 24.302], [8.858, 10.853, 24.243], [3.559, 2.097, 22.294], [4.7, 3.884, 20.614], [0.433, 2.288, 19.684], [4.107, 10.448, 17.421], [7.565, 2.099, 23.871], [10.225, 10.853, 22.768], [3.607, 3.846, 24.251], [5.781, 10.621, 18.779], [6.212, 3.541, 18.996], [6.087, 5.601, 22.481], [6.418, 3.854, 24.296], [1.166, 7.347, 24.296], [9.574, 8.478, 18.298], [8.858, 3.852, 24.236], [8.852, 6.959, 17.244], [3.559, 5.596, 22.295], [4.785, 5.351, 16.07], [0.841, 2.101, 22.486], [6.419, 7.352, 24.295], [4.623, 8.785, 19.305], [9.839, 5.574, 18.459], [7.581, 6.479, 13.037], [8.763, 7.889, 15.38], [1.611, 10.776, 16.876], [7.143, 7.386, 14.687], [10.244, 2.803, 14.316], [0.513, 6.728, 16.805], [5.053, 6.629, 14.386], [3.969, 8.037, 13.508], [2.874, 4.736, 16.074], [9.809, 8.216, 11.795], [5.582, 7.284, 18.428], [2.135, 5.692, 18.543], [3.508, 9.355, 14.746], [0.908, 1.428, 14.603], [1.216, 4.87, 16.942], [4.919, 6.57, 20.144], [2.669, 0.976, 12.886], [2.489, 7.193, 13.211], [2.29, 7.348, 20.495], [6.936, 6.319, 16.239], [3.795, 9.311, 11.822], [4.591, 1.273, 14.817], [7.199, 1.673, 19.018], [8.183, 1.907, 17.286]]}, "run_times": ["melt and quench of 2 cells with the learned potential PET-MAD, 64 runs (169 atoms): 2,035 to 5,130 s each on 4 vCPUs (AMD EPYC, Intel Xeon).", "r²SCAN relaxation, 128 runs (169 atoms): 124 to 1,449 s each on 16 vCPUs (AMD EPYC, Intel Xeon).", "HSE06 single point, 4 runs (169 atoms): 440 to 736 s each on 16 vCPUs (AMD EPYC, Intel Xeon)."]}